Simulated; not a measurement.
{"reaction": "[Ga(C₂H₃O₂)₂(H₂O)₄]⁺ + C₂H₃O₂⁻ ⇌ [Ga(C₂H₃O₂)₃(H₂O)₃] + H₂O", "what": "Binding of C₂H₃O₂⁻, to give Ga(III) with 3 × acetate, at a net charge of 0", "ligand": {"name": "acetate", "as_a_neutral_molecule": "C₂H₄O₂", "SMILES_without_its_movable_protons,_and_with_its_donors_numbered": "[O-:1]C(C)=[O:2]"}, "about": "An equilibrium in water at 25 °C and infinite dilution, of the sort that decides what wet etches, cleans and polishes dissolve and keep in solution. A complex here has one central atom, and is given in its lowest form found, with whatever number of bound waters that has. Ions and ligands are crossed to fill series, so many of these species would really precipitate, polymerise or react further, or form too slowly to be seen, and none of that is considered.", "series": ["Binding of C₂H₃O₂⁻, to give M(III) with 3 × acetate, at a net charge of 0", "Binding of L, with a charge of −1, to give Ga(III) with 3 × L, at a net charge of 0", "Binding of C₂H₃O₂⁻, to give Ga(III) with n × acetate, at a net charge of +3 − n"], "method": {"solvent": "There are two models of the water, both inside a continuum. The fuller one gives each solute 12 explicit outer waters, beyond any that are bound to its centre. The other has no outer waters. The continuum has no hydrogen bonds, and hydrates small or highly charged ions too weakly, so without outer waters a reaction that neutralises charge is often too favourable by many powers of ten.", "structures": "The learned potential OrbMol-v2, with a cheap continuum and corrections from DFT, searched the number of bound waters, the donors, the protons' places, the shape and the conformation. The lowest forms were then relaxed in B3LYP-D4 by PySCF, in C-PCM water with SMD's radii, with def2-SVP on H to F, def2-TZVP on heavier atoms (less the main groups' f functions), and diffuse functions on N, chalcogens and halogens. They were ranked by their free energy in ωB97M-V, the main method, less 8 kJ/mol for each bound water, which is our estimate of its gain from outer waters. The lowest was given outer waters, as were any close second and any likely form with one or two more bound waters, which may last only among outer ones. The lowest of those was then taken, by that method and the potential's vibrations, or by DFT's own where those were in doubt. It's used in every method. The model with no outer waters uses the form from which that cluster was begun, which needn't be its own lowest. Except under its clusters, a species is described below as it is with no outer waters.", "outer_waters": "The learned potential searched about 250 arrangements of the outer waters on that form, and B3LYP-D4 relaxed the whole of the likeliest cluster in which the solute keeps its protons and ligands. Its vibrations are from one-sided differences of DFT's forces, less the potential's estimate of their anharmonic error. A solute X has the chemical potential of X(H₂O)₁₂, less that of (H₂O)₁₂ at a twelfth of the liquid's concentration. One minimum so stands for the liquid's many arrangements. Bound waters may come off as it relaxes, which leaves more than 12 outer ones, and those further ones are subtracted at water's own chemical potential. The solute's conformation isn't searched again among the waters, so it may keep an inner hydrogen bond that they would really open. A free ligand, or an ion with only water's ligands, usually has the mean of two or three independent searches. Any CCSD(T) value with outer waters is ωB97M-V's, plus what CCSD(T) changes in the reaction without them, in which each proton is for this counted as H₃O⁺ less H₂O. There is none if a species has another form among the waters.", "free_energies": "All methods share the terms for nuclear motion: a rigid rotor with B3LYP-D4's unscaled harmonic vibrations, from differences of its forces, with Grimme's free-rotor entropy for modes under about 100 cm⁻¹. Small imaginary wavenumbers, which waters' nearly free turns often give, count as real. The terms include the spin's multiplicity and the symmetry number, which for a complex and its clusters is that of its donors on the nearest ideal polyhedron, halved if it's chiral and its ligand isn't. A linear complex has the whole molecule's, if that is larger. Other forms, conformers and orbital degeneracy aren't counted. Solutes are at 1 mol/L, and water is the pure liquid.", "energies": "Final energies are single points by PySCF, in the def2-TZVPD basis with density fitting, in SMD's continuum of water at 25 °C, with SMD18's radii for Br and I and at least 2 Å for each metal. Elements past Kr have def2's scalar-relativistic core potentials, and there is no other relativity, no spin–orbit coupling and no counterpoise correction. The second continuum is C-PCM, with 1.2 times the van der Waals radii (1.32 Å for H, and at least 2.4 Å for metals) and no surface tensions. The values in a vacuum are on the same structures. There most ions with two or more negative charges don't bind their last electrons, which only the basis holds in. ωB97M-V was repeated in def2-QZVPPD, as a check of the basis. Psi4 repeated ωB97M-V as a second code, with PCMSolver's IEF-PCM on the same spheres, in the median of five tilings. It began from PySCF's orbitals in a small basis, and took from PySCF SMD's surface tensions and any core potentials' integrals.", "water": "With outer waters, a water molecule's chemical potential is the step from (H₂O)₁₂ to (H₂O)₁₃, by the means of about 16 searches of each. Without them, it's that of one molecule in the continuum, at 55.34 mol/L.", "properties": "Charges, spins and Wiberg's bond orders are of ωB97M-V's orbitals in SMD, in intrinsic atomic orbitals that are built on the free atoms' Hartree–Fock orbitals. The frontier levels are that calculation's too, where the lowest empty one is often a diffuse state, and the dipole is about the centre of mass.", "tests": "Of 464 species that were searched again with twice the starts, 13 came out over 14 kJ/mol lower with outer waters, which is 2.5 powers of ten in a constant, and 13 as much higher. The largest fall was 25 kJ/mol. Of 925 searches of outer waters on ions that had several, 1 ended over 25 kJ/mol above their middle one, or the lower of two. Such a stray is left out, but wouldn't be noticed in a complex with a ligand, which nearly always has only one. In 189 reactions with no outer waters, ωB97M-V/def2-QZVPPD was 2.9 kJ/mol from the main method on average (4.2% of their free energies' mean size). In 189 reactions with no outer waters, ωB97M-V by Psi4 was 0.9 kJ/mol from the main method on average (1.3% of their free energies' mean size).", "runs": "The runs below include those on rival forms, whose warnings needn't apply to the forms that are used."}, "results": [{"model": "with 12 outer waters", "equation": "[Ga(C₂H₃O₂)₂(H₂O)₄]⁺ + C₂H₃O₂⁻ ⇌ [Ga(C₂H₃O₂)₃(H₂O)₃] + H₂O", "known_error": "Against 553 binding constants that were measured, or follow from measured constants, ωB97M-V's values with 12 outer waters were 2.5 powers of ten off on average (50% of their mean size), with a mean error of +1.8. The other methods' average misses were: PBE0-D3(BJ) 3.3, r²SCAN-D4 2.9, CCSD(T) 2.5 (on 131). Between like-charged cases that differ only in the ion or the ligand, the 2741 changes were off by 67% of their measured mean size, and 92% of the 1754 of a power of ten or more had the right sign. Within one oxidation state, the 2708 changes were off by 67% of their measured mean size, and 92% of the 1736 of a power of ten or more had the right sign. The check of ωB97M-V, whose marks were 2 powers of ten, 50% and 85%, was missed. For the 270 with a ligand that we class, like this one, as binding by one donor, the mean error was +0.3, with a standard deviation of 1.9. For the 47 with this case's charges, the mean error was +0.0, with a standard deviation of 2.1. For the 7 with this ion, the mean error was +3.3, with a standard deviation of 3.2. For the 17 with this ligand, the mean error was +0.6, with a standard deviation of 1.3.", "scatter": "Independent searches of one solute's outer waters scatter by about 6 kJ/mol, which here is a standard deviation of about 1.5 in the value.", "log₁₀ K of binding": {"ωB97M-V": 2.2, "PBE0-D3(BJ)": 3.4, "r²SCAN-D4": 2.9}, "agreement": "The 3 methods agree in sign, and span 1.2, or 55% of ωB97M-V's value. They share the structures and the model of the water, whose errors aren't in that spread."}, {"model": "with no outer waters", "equation": "[Ga(C₂H₃O₂)₂(H₂O)₄]⁺ + C₂H₃O₂⁻ ⇌ [Ga(C₂H₃O₂)₃(H₂O)₃] + H₂O", "known_error": "Against 553 binding constants that were measured, or follow from measured constants, ωB97M-V's values with no outer waters were 9.3 powers of ten off on average (185% of their mean size), with a mean error of +9.3. The other methods' average misses were: PBE0-D3(BJ) 10.0, r²SCAN-D4 10.1, LC-ωPBE-D3(BJ) 10.4, CCSD(T) 9.1 (on 188). Between like-charged cases that differ only in the ion or the ligand, the 2741 changes were off by 121% of their measured mean size, and 93% of the 1754 of a power of ten or more had the right sign. Within one oxidation state, the 2708 changes were off by 120% of their measured mean size, and 93% of the 1736 of a power of ten or more had the right sign. The check of ωB97M-V, whose marks were 2 powers of ten, 50% and 85%, was missed. For the 270 with a ligand that we class, like this one, as binding by one donor, the mean error was +6.9, with a standard deviation of 5.1. For the 47 with this case's charges, the mean error was +7.4, with a standard deviation of 4.2. For the 7 with this ion, the mean error was +16.2, with a standard deviation of 8.6. For the 17 with this ligand, the mean error was +5.8, with a standard deviation of 2.4.", "log₁₀ K of binding": {"ωB97M-V": 9.5, "PBE0-D3(BJ)": 9.8, "r²SCAN-D4": 10.4, "LC-ωPBE-D3(BJ)": 9.4}, "agreement": "The 4 methods agree in sign, and span 1.0, or 11% of ωB97M-V's value. They share the structures and the model of the water, whose errors aren't in that spread.", "in_another_continuum": {"ωB97M-V in C-PCM": 14.5}, "repeats": {"ωB97M-V": 9.46, "ωB97M-V/def2-QZVPPD": 9.38, "ωB97M-V by Psi4": 9.37}}], "free_energy's_parts_kJ_per_mol": {"ωB97M-V energy in a vacuum": -574.2, "ωB97M-V SMD solvation": 500.4, "B3LYP-D4 nuclear motion, with spin and symmetry": 19.8, "total with no outer waters": -54.0, "ωB97M-V change to the model with outer waters": 41.3, "total with 12 outer waters": -12.7}, "species": [{"species": "[Ga(C₂H₃O₂)₂(H₂O)₄]⁺", "spin": "singlet", "coordination_number": 6, "shape": "octahedral", "opposite_each_other": ["H₂O and H₂O", "H₂O and H₂O", "carboxyl O of C₂H₃O₂ and carboxyl O of C₂H₃O₂"], "bonds_to_the_centre": [{"donor": "carboxyl O of C₂H₃O₂", "B3LYP-D4_lengths_Å": [1.941, 1.941], "ωB97M-V_bond_orders": [0.48, 0.48]}, {"donor": "H₂O", "B3LYP-D4_lengths_Å": [2.011, 2.011, 2.054, 2.056], "ωB97M-V_bond_orders": [0.39, 0.39, 0.36, 0.36]}], "ωB97M-V_charges_e": {"Ga": 1.34, "C₂H₃O₂, on average": -0.53, "H₂O, on average": 0.18}, "most_positive_proton": {"on": "O", "ωB97M-V_charge_e": 0.447, "B3LYP-D4_bond_length_Å": 0.973}, "ωB97M-V_levels_eV": {"highest filled": -10.703, "lowest empty": 0.412}, "ωB97M-V_dipole_D": 12.55, "ωB97M-V_SMD_solvation_energy_kJ_per_mol": -330.7, "B3LYP-D4_zero_point_energy_kJ_per_mol": 531.7, "symmetry_number": 8, "searched": {"relaxations by the learned potential": 220, "constitutions ranked by DFT": 25, "forms that DFT began to relax": 9}, "other_forms": [{"form": "[Ga(C₂H₃O₂)₂(H₂O)₃]⁺", "spin": "singlet", "shape": "octahedral", "donors": {"carboxyl O of C₂H₃O₂": 3, "H₂O": 3}, "free_energy_above_it_with_no_outer_waters_kJ_per_mol": {"ωB97M-V": 3.2, "PBE0-D3(BJ)": 6.8, "r²SCAN-D4": 8.9, "LC-ωPBE-D3(BJ)": 2.6}}], "its_clusters_with_outer_waters": [{"hydrogen_bonds_given_to_the_outer_waters": 6, "hydrogen_bonds_taken_from_them": 3, "ωB97M-V_charge_on_them_e": 0.46, "B3LYP-D4_bonds_to_the_centre_Å": {"carboxyl O of C₂H₃O₂": [1.969, 1.98], "H₂O": [1.985, 2.003, 2.013, 2.034]}, "ωB97M-V_chemical_potential_less_that_with_no_outer_waters_kJ_per_mol": -37.7}]}, {"species": "C₂H₃O₂⁻", "spin": "singlet", "ωB97M-V_most_negative_donor's_charge_e": -0.8, "ωB97M-V_levels_eV": {"highest filled": -9.431, "lowest empty": 1.207}, "ωB97M-V_dipole_D": 5.56, "ωB97M-V_SMD_solvation_energy_kJ_per_mol": -301.2, "B3LYP-D4_zero_point_energy_kJ_per_mol": 126.5, "symmetry_number": 1, "searched": {"relaxations by the learned potential": 132, "constitutions ranked by DFT": 1, "forms that DFT began to relax": 1}, "its_clusters_with_outer_waters": [{"hydrogen_bonds_given_to_the_outer_waters": 0, "hydrogen_bonds_taken_from_them": 5, "ωB97M-V_charge_on_them_e": -0.38, "ωB97M-V_chemical_potential_less_that_with_no_outer_waters_kJ_per_mol": -10.3}, {"hydrogen_bonds_given_to_the_outer_waters": 0, "hydrogen_bonds_taken_from_them": 6, "ωB97M-V_charge_on_them_e": -0.39, "ωB97M-V_chemical_potential_less_that_with_no_outer_waters_kJ_per_mol": -15.6}, {"hydrogen_bonds_given_to_the_outer_waters": 0, "hydrogen_bonds_taken_from_them": 5, "ωB97M-V_charge_on_them_e": -0.39, "ωB97M-V_chemical_potential_less_that_with_no_outer_waters_kJ_per_mol": -14.6}]}, {"species": "[Ga(C₂H₃O₂)₃(H₂O)₃]", "spin": "singlet", "coordination_number": 6, "shape": "octahedral", "opposite_each_other": ["H₂O and H₂O", "H₂O and carboxyl O of C₂H₃O₂", "carboxyl O of C₂H₃O₂ and carboxyl O of C₂H₃O₂"], "bonds_to_the_centre": [{"donor": "carboxyl O of C₂H₃O₂", "B3LYP-D4_lengths_Å": [1.967, 1.972, 1.978], "ωB97M-V_bond_orders": [0.46, 0.46, 0.45]}, {"donor": "H₂O", "B3LYP-D4_lengths_Å": [2.028, 2.031, 2.037], "ωB97M-V_bond_orders": [0.38, 0.38, 0.37]}], "ωB97M-V_charges_e": {"Ga": 1.29, "C₂H₃O₂, on average": -0.55, "H₂O, on average": 0.12}, "most_positive_proton": {"on": "O", "ωB97M-V_charge_e": 0.432, "B3LYP-D4_bond_length_Å": 0.972}, "ωB97M-V_levels_eV": {"highest filled": -10.54, "lowest empty": 0.603}, "ωB97M-V_dipole_D": 3.94, "ωB97M-V_SMD_solvation_energy_kJ_per_mol": -100.7, "B3LYP-D4_zero_point_energy_kJ_per_mol": 600.4, "symmetry_number": 2, "searched": {"relaxations by the learned potential": 264, "constitutions ranked by DFT": 27, "forms that DFT began to relax": 9}, "other_forms": [{"form": "[Ga(C₂H₃O₂)₃(H₂O)₂]", "spin": "singlet", "shape": "octahedral", "donors": {"carboxyl O of C₂H₃O₂": 4, "H₂O": 2}, "free_energy_above_it_with_no_outer_waters_kJ_per_mol": {"ωB97M-V": -3.8, "PBE0-D3(BJ)": -0.3, "r²SCAN-D4": 2.5, "LC-ωPBE-D3(BJ)": -4.5}}, {"form": "[Ga(C₂H₃O₂)₃(H₂O)]", "spin": "singlet", "shape": "octahedral", "donors": {"carboxyl O of C₂H₃O₂": 5, "H₂O": 1}, "free_energy_above_it_with_no_outer_waters_kJ_per_mol": {"ωB97M-V": -2.8, "PBE0-D3(BJ)": 3.5, "r²SCAN-D4": 8.6, "LC-ωPBE-D3(BJ)": -4.6}}], "B3LYP-D4_harmonic_wavenumbers_cm⁻¹": "14 19 23 28 35 45 64 68 70 124 134 151 171 194 199 205 214 225 229 237 245 295 305 324 352 390 401 458 473 479 535 542 545 619 620 620 674 676 678 726 752 759 938 942 944 1025 1027 1028 1046 1047 1048 1077 1088 1100 1338 1340 1343 1404 1405 1405 1421 1423 1424 1430 1436 1446 1550 1556 1565 1615 1618 1624 2811 2821 2830 3047 3047 3047 3128 3129 3129 3169 3169 3169 3772 3773 3777", "B3LYP-D4_atoms_Å": "Ga 0.000 0.000 0.000; O 1.120 0.379 1.572; C 1.529 1.506 2.044; C 2.379 1.420 3.285; O 1.250 2.615 1.535; H 2.761 2.406 3.575; H 1.771 1.004 4.104; H 3.215 0.725 3.114; O -1.644 0.015 1.100; C -2.230 -0.929 1.752; C -3.485 -0.533 2.485; O -1.808 -2.108 1.796; H -3.240 0.247 3.223; H -3.939 -1.394 2.991; H -4.200 -0.095 1.772; O 1.618 0.036 -1.126; C 1.785 -0.213 -2.379; C 3.201 -0.097 -2.881; O 0.856 -0.531 -3.155; H 3.571 0.923 -2.688; H 3.264 -0.320 -3.952; H 3.844 -0.789 -2.314; O -0.290 1.968 -0.396; O -1.171 -0.409 -1.615; O 0.298 -1.976 0.366; H 0.273 2.419 0.323; H -1.208 2.255 -0.261; H -0.498 -0.540 -2.368; H -1.676 -1.235 -1.526; H -0.507 -2.231 0.935; H 0.282 -2.534 -0.429", "forms_compared_with_outer_waters": {"about": "Each is from its own search, and as DFT left it. Their free energies are by ωB97M-V and the learned potential's vibrations, and are unsure by about 10 kJ/mol. ", "forms": [{"form": "[Ga(C₂H₃O₂)₃(H₂O)₃]", "spin": "singlet", "shape": "octahedral", "donors": {"carboxyl O of C₂H₃O₂": 3, "H₂O": 3}, "free_energy_kJ_per_mol": 0}, {"form": "[Ga(C₂H₃O₂)₃(H₂O)₂]", "spin": "singlet", "shape": "octahedral", "donors": {"carboxyl O of C₂H₃O₂": 4, "H₂O": 2}, "free_energy_kJ_per_mol": 11}]}, "its_clusters_with_outer_waters": [{"hydrogen_bonds_given_to_the_outer_waters": 3, "hydrogen_bonds_taken_from_them": 5, "ωB97M-V_charge_on_them_e": 0.07, "B3LYP-D4_bonds_to_the_centre_Å": {"carboxyl O of C₂H₃O₂": [1.984, 1.995, 2.01], "H₂O": [1.984, 1.999, 2.022]}, "ωB97M-V_chemical_potential_less_that_with_no_outer_waters_kJ_per_mol": -18.9}], "the_first_cluster's_B3LYP-D4_atoms_Å": "Ga 0.000 0.000 0.000; O 1.180 0.842 1.371; C 1.566 2.071 1.498; C 2.542 2.336 2.615; O 1.185 2.995 0.750; H 2.723 3.411 2.733; H 2.163 1.907 3.554; H 3.491 1.828 2.383; O -1.604 0.184 1.153; C -2.269 -0.701 1.804; C -3.638 -0.280 2.271; O -1.840 -1.857 2.037; H -3.589 0.716 2.734; H -4.063 -1.009 2.972; H -4.292 -0.200 1.387; O 1.597 -0.112 -1.215; C 1.626 -0.052 -2.502; C 2.982 0.114 -3.132; O 0.599 -0.152 -3.215; H 3.565 0.872 -2.590; H 2.892 0.380 -4.192; H 3.521 -0.843 -3.045; O -0.444 1.764 -0.830; O -1.151 -0.846 -1.432; O 0.454 -1.750 0.819; H 0.115 2.421 -0.316; H -1.404 2.048 -0.753; H -0.643 -0.624 -2.268; H -1.249 -1.853 -1.437; H -0.360 -2.006 1.342; H 0.691 -2.509 0.203; O -0.902 1.921 -4.344; H -0.830 1.828 -5.306; H -0.344 1.201 -3.978; O -3.740 -2.935 -3.284; H -3.854 -2.012 -2.942; H -3.525 -2.833 -4.223; O -2.333 -4.326 0.772; H -2.288 -3.485 1.270; H -1.497 -4.794 1.005; O 3.907 -1.030 0.023; H 3.649 -1.126 0.966; H 3.122 -0.604 -0.388; O 3.597 -3.277 -1.504; H 3.792 -2.511 -0.904; H 4.198 -3.983 -1.224; O -1.545 -3.416 -1.681; H -2.315 -3.363 -2.297; H -1.896 -3.780 -0.828; O -3.871 -0.491 -2.057; H -3.868 0.322 -2.606; H -2.950 -0.536 -1.723; O 1.058 -3.770 -0.731; H 0.381 -3.724 -1.434; H 1.959 -3.639 -1.128; O 2.832 -1.045 2.637; H 2.175 -0.409 2.275; H 2.343 -1.880 2.692; O -2.973 2.528 -0.736; H -3.241 2.374 -1.675; H -3.459 1.864 -0.223; O -3.447 1.936 -3.370; H -4.011 2.463 -3.956; H -2.545 1.930 -3.782; O 0.161 -5.465 1.235; H 0.239 -6.396 0.980; H 0.588 -4.958 0.505"}], "run_times": ["a search by a learned potential (OrbMol-v2, with a cheap continuum), with single points and forces by B3LYP-D4 in C-PCM water in PySCF, 2 runs (27 to 31 atoms): 515 to 962 s each on 16 vCPUs (AMD EPYC).", "relaxation of the likeliest forms by B3LYP-D4 in C-PCM water, in PySCF (27 atoms): 791 s on 8 vCPUs (AMD EPYC).", "a search by a learned potential (OrbMol-v2, with a cheap continuum), with single points by B3LYP-D4 in C-PCM water in PySCF, 2 runs (3 to 7 atoms): 18 to 34 s each on 8 vCPUs (AMD EPYC, Intel Xeon).", "relaxation of the likeliest forms by B3LYP-D4 in C-PCM water, in PySCF, 2 runs (3 to 7 atoms): 17 to 29 s each on 4 vCPUs (AMD EPYC).", "vibrations by B3LYP-D4 in C-PCM water, in PySCF, 2 runs (3 to 7 atoms): 5 to 31 s each on 4 vCPUs (AMD EPYC).", "def2-TZVPD single points in PySCF, in four functionals in SMD water, and in ωB97M-V also in C-PCM and a vacuum, 3 runs (3 to 24 atoms): 11 to 776 s each on 4 vCPUs (AMD EPYC, Intel Xeon).", "def2-TZVPD single points in PySCF, in four functionals in SMD water, and in ωB97M-V also in C-PCM and a vacuum, 7 runs (25 to 31 atoms): 608 to 1,050 s each on 8 vCPUs (AMD EPYC, Intel Xeon).", "vibrations by B3LYP-D4 in C-PCM water, in PySCF, 5 runs (24 to 31 atoms): 754 to 1,993 s each on 16 vCPUs (AMD EPYC).", "a search of outer waters by a learned potential (OrbMol-v2, with a cheap continuum), 6 runs (43 to 67 atoms): 577 to 1,556 s each on 32 vCPUs (AMD EPYC, Intel Xeon).", "relaxation with outer waters by B3LYP-D4 in C-PCM water, in PySCF, 3 runs (63 to 67 atoms): 1,248 to 1,560 s each on 32 vCPUs (AMD EPYC, Intel Xeon).", "vibrations with outer waters by B3LYP-D4 in C-PCM water, in PySCF, 10 runs (43 to 67 atoms): 1,061 to 4,902 s each on 32 vCPUs (AMD EPYC, Intel Xeon).", "def2-TZVPD single points in PySCF, in three functionals in SMD water, 2 runs (63 to 64 atoms): 1,073 to 1,399 s each on 32 vCPUs (AMD EPYC).", "relaxation with outer waters by B3LYP-D4 in C-PCM water, in PySCF, 3 runs (43 atoms): 378 to 845 s each on 16 vCPUs (AMD EPYC).", "def2-TZVPD single points in PySCF, in three functionals in SMD water, 3 runs (43 atoms): 897 to 1,159 s each on 8 vCPUs (AMD EPYC).", "relaxation of the likeliest forms by B3LYP-D4 in C-PCM water, in PySCF (31 atoms): 1,242 s on 16 vCPUs (AMD EPYC).", "def2-TZVPD single points in PySCF, in three functionals in SMD water (67 atoms): 1,094 s on 60 vCPUs (Intel Xeon).", "ωB97M-V/def2-QZVPPD single point in SMD water, in PySCF (27 atoms): 355 s on 16 vCPUs (AMD EPYC).", "ωB97M-V/def2-QZVPPD single point in SMD water, in PySCF, 2 runs (3 to 7 atoms): 8 to 29 s each on 4 vCPUs (AMD EPYC).", "ωB97M-V/def2-QZVPPD single point in SMD water, in PySCF (31 atoms): 332 s on 32 vCPUs (AMD EPYC)."]}